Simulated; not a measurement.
{"material": "Zn₀.₉₃₇₅Cd₀.₀₆₂₅S₀.₃₇₅Se₀.₆₂₅/Ge₀.₉₆₈₇₅Sn₀.₀₃₁₂₅ on Ge(110)", "family": "junctions between semiconductors of different families", "design": {"substrate": "Ge", "face": "110", "first": "Zn0.9375Cd0.0625S0.375Se0.625", "second": "Ge0.96875Sn0.03125"}, "junction": "Zn₀.₉₃₇₅Cd₀.₀₆₂₅S₀.₃₇₅Se₀.₆₂₅/Ge₀.₉₆₈₇₅Sn₀.₀₃₁₂₅ on Ge(110)", "substrate": "Ge", "face": "110", "method": "VASP. Each layer is strained to the substrate's lattice and relaxed in r²SCAN+rVV10. Its band edges are HSE06's, plus the shift that spin–orbit coupling gives the valence edge in r²SCAN. A superlattice of the two, relaxed in r²SCAN, lines them up. An alloy's conduction edge is the centre of its lowest unfolded valley. Its valence edge comes from the centre of its cell's three top levels, split again by the standard three-band formula, with its parents' calculated splitting under this strain and the cell's own strength of spin–orbit coupling.", "check_against_measurements": {"summary": "Against 14 measured junctions between families, the barrier for holes missed by 0.38 eV on average and by up to 0.75. Ten have germanium or its tin alloy as one side, six of them from one laboratory, and all ten steps came out too large in size. Only two join a III–V to a II–VI, and both came out about 0.2 eV too small. The other two, with silicon and copper chloride, came out 0.6 eV too small, and silicon-rich layers were left out of these rules after that was seen. Ten were measured on (001), where the offset depends on the interface's make-up, and all were calculated on (110). Barriers for electrons missed by 0.34 on average, their changes were no better than predicting none, and the gaps weren't scored.", "properties": {"barrier for holes": {"bar": "missed, with values 0.38 eV off on average against a bar of 0.34, though its error in a change is 0.17 where predicting no change has 0.49", "least_change_taken_as_resolved": "0.65 eV"}}, "failed": {"barrier for electrons": "an error in a change of 0.34 eV, against a bar of 0.17 and 0.33 for predicting no change"}}, "limits": "The atoms are at rest and the interfaces abrupt. Each layer is taken as coherent and uniform, whether or not it could be grown so. This method's gaps are mostly too small, by up to about 0.3 eV in cubic III–V compounds, 0.5 in cubic II–VI ones and 0.9 in ZnO, so it can close a narrow gap that is really open. Real interfaces between families mix and dope each other, which is left out. Against the centre of the top levels in cells of 256 atoms, in r²SCAN without spin–orbit coupling, an alloy's valence edge was mostly within 0.04 eV, but up to 0.12 too low in alloys of very unlike anions, whose highest, partly localised level lay up to 0.18 above it. The small cell also mixes the valleys, so the conduction edge can lie 0.3 eV above the cell's lowest level, and is then uncertain by about 0.1.", "definition": "A barrier is the step in energy that a carrier meets in passing from the first layer into the second, as the mean of the superlattice's two interfaces. For electrons it is the second layer's conduction edge less the first's, and for holes the first layer's valence edge less the second's.", "barriers_eV": {"HSE06": {"electrons": -0.047, "holes": -1.711}, "HSE06 with spin–orbit coupling": {"electrons": -0.047, "holes": -1.746}}, "alignment_as_calculated": "of type I, with both carriers in the second layer, though its smaller barrier is near enough to zero for the method's error to change the type", "first_layer": {"material": "Zn0.9375Cd0.0625S0.375Se0.625", "cell": "one special quasirandom structure of 32 atoms", "unstrained_a_by_Vegards_law_A": 5.574, "mean_strain_in_plane_percent": 1.36, "strain_along_growth_axis_percent": -1.02, "mean_tensile_stress_in_plane_GPa": 1.9, "mean_bond_lengths_A": {"Cd–S": 2.516, "Cd–Se": 2.602, "Zn–S": 2.364, "Zn–Se": 2.454}, "band_gap_eV": {"HSE06": 2.434, "HSE06 with spin–orbit coupling": 2.372}, "HSE06_valleys_above_conduction_edge_eV": {"Γ": [0.0], "L": [1.23, 1.22, 1.4, 1.4], "X": [1.44, 1.44, 1.41], "Δ": [1.56, 1.56, 1.54]}, "splitting_of_top_two_valence_bands_from_its_parents_under_this_strain_eV": 0.101, "small_cells_own_highest_level_above_the_valence_edge_eV": 0.0, "structure_before_relaxing": {"cell_A": [[7.99, 0.0, 0.0], [0.0, 11.3, 0.0], [0.0, 0.0, 7.819]], "symbols": ["Zn", "S", "Zn", "Se", "Zn", "S", "Zn", "Se", "Zn", "S", "Zn", "S", "Zn", "Se", "Cd", "Se", "Zn", "S", "Zn", "Se", "Zn", "Se", "Zn", "Se", "Zn", "Se", "Zn", "S", "Zn", "Se", "Zn", "Se"], "positions_A": [[0.0, 0.0, 0.977], [0.0, 1.412, 2.932], [1.998, 2.825, 2.932], [1.998, 4.238, 0.977], [0.0, 0.0, 4.887], [0.0, 1.412, 6.842], [1.998, 2.825, 6.842], [1.998, 4.238, 4.887], [0.0, 5.65, 0.977], [0.0, 7.062, 2.932], [1.998, 8.475, 2.932], [1.998, 9.888, 0.977], [0.0, 5.65, 4.887], [0.0, 7.062, 6.842], [1.998, 8.475, 6.842], [1.998, 9.888, 4.887], [3.995, 0.0, 0.977], [3.995, 1.412, 2.932], [5.993, 2.825, 2.932], [5.993, 4.238, 0.977], [3.995, 0.0, 4.887], [3.995, 1.412, 6.842], [5.993, 2.825, 6.842], [5.993, 4.238, 4.887], [3.995, 5.65, 0.977], [3.995, 7.062, 2.932], [5.993, 8.475, 2.932], [5.993, 9.888, 0.977], [3.995, 5.65, 4.887], [3.995, 7.062, 6.842], [5.993, 8.475, 6.842], [5.993, 9.888, 4.887]]}, "structure_after_relaxing": {"cell_A": [[7.99, 0.0, 0.0], [0.0, 11.3, 0.0], [0.0, 0.0, 7.803]], "symbols": ["Zn", "S", "Zn", "Se", "Zn", "S", "Zn", "Se", "Zn", "S", "Zn", "S", "Zn", "Se", "Cd", "Se", "Zn", "S", "Zn", "Se", "Zn", "Se", "Zn", "Se", "Zn", "Se", "Zn", "S", "Zn", "Se", "Zn", "Se"], "positions_A": [[-0.019, 0.017, 1.0], [-0.013, 1.415, 2.904], [1.992, 2.696, 2.915], [1.976, 4.213, 0.996], [-0.025, 0.121, 4.861], [-0.004, 1.384, 6.853], [1.921, 2.756, 6.837], [1.976, 4.208, 4.855], [-0.017, 5.652, 1.062], [-0.0, 7.106, 2.906], [1.92, 8.491, 2.86], [1.977, 10.041, 1.102], [-0.018, 5.668, 4.785], [-0.102, 7.009, 6.837], [2.006, 8.539, 6.887], [1.977, 10.028, 4.758], [4.014, -0.045, 1.058], [4.006, 1.418, 2.9], [5.994, 2.687, 2.914], [6.014, 4.187, 1.007], [4.019, 0.06, 4.796], [3.995, 1.394, 6.852], [6.065, 2.752, 6.839], [6.015, 4.179, 4.845], [4.011, 5.583, 1.002], [3.989, 7.115, 2.908], [6.063, 8.484, 2.862], [6.013, 9.941, 1.002], [4.014, 5.599, 4.846], [4.11, 7.008, 6.837], [6.003, 8.562, 6.901], [6.013, 9.93, 4.859]]}}, "second_layer": {"material": "Ge0.96875Sn0.03125", "cell": "one special quasirandom structure of 32 atoms", "unstrained_a_by_Vegards_law_A": 5.678, "mean_strain_in_plane_percent": -0.49, "strain_along_growth_axis_percent": 0.32, "mean_tensile_stress_in_plane_GPa": -0.9, "mean_bond_lengths_A": {"Ge–Ge": 2.446, "Ge–Sn": 2.568}, "band_gap_eV": {"HSE06": 0.677, "HSE06 with spin–orbit coupling": 0.579}, "HSE06_valleys_above_conduction_edge_eV": {"L": [0.09, 0.09, 0.0, 0.0], "Γ": [0.05], "Δ": [0.32, 0.32, 0.27], "X": [0.48, 0.48, 0.4]}, "splitting_of_top_two_valence_bands_from_its_parents_under_this_strain_eV": 0.041, "small_cells_own_highest_level_above_the_valence_edge_eV": -0.001, "structure_before_relaxing": {"cell_A": [[7.99, 0.0, 0.0], [0.0, 11.3, 0.0], [0.0, 0.0, 8.054]], "symbols": ["Ge", "Ge", "Ge", "Ge", "Ge", "Ge", "Ge", "Ge", "Ge", "Ge", "Ge", "Ge", "Ge", "Ge", "Ge", "Ge", "Ge", "Ge", "Ge", "Ge", "Ge", "Ge", "Ge", "Ge", "Ge", "Ge", "Ge", "Ge", "Ge", "Sn", "Ge", "Ge"], "positions_A": [[0.0, 0.0, 1.007], [0.0, 1.412, 3.02], [1.998, 2.825, 3.02], [1.998, 4.238, 1.007], [0.0, 0.0, 5.034], [0.0, 1.412, 7.047], [1.998, 2.825, 7.047], [1.998, 4.238, 5.034], [0.0, 5.65, 1.007], [0.0, 7.062, 3.02], [1.998, 8.475, 3.02], [1.998, 9.888, 1.007], [0.0, 5.65, 5.034], [0.0, 7.062, 7.047], [1.998, 8.475, 7.047], [1.998, 9.888, 5.034], [3.995, 0.0, 1.007], [3.995, 1.412, 3.02], [5.993, 2.825, 3.02], [5.993, 4.238, 1.007], [3.995, 0.0, 5.034], [3.995, 1.412, 7.047], [5.993, 2.825, 7.047], [5.993, 4.238, 5.034], [3.995, 5.65, 1.007], [3.995, 7.062, 3.02], [5.993, 8.475, 3.02], [5.993, 9.888, 1.007], [3.995, 5.65, 5.034], [3.995, 7.062, 7.047], [5.993, 8.475, 7.047], [5.993, 9.888, 5.034]]}, "structure_after_relaxing": {"cell_A": [[7.99, 0.0, 0.0], [0.0, 11.3, 0.0], [0.0, 0.0, 8.055]], "symbols": ["Ge", "Ge", "Ge", "Ge", "Ge", "Ge", "Ge", "Ge", "Ge", "Ge", "Ge", "Ge", "Ge", "Ge", "Ge", "Ge", "Ge", "Ge", "Ge", "Ge", "Ge", "Ge", "Ge", "Ge", "Ge", "Ge", "Ge", "Ge", "Ge", "Sn", "Ge", "Ge"], "positions_A": [[0.0, 0.027, 1.023], [-0.0, 1.409, 3.021], [1.981, 2.804, 3.021], [1.981, 4.211, 1.023], [-0.0, 0.027, 5.018], [0.0, 1.411, 7.048], [1.998, 2.827, 7.048], [1.981, 4.211, 5.018], [-0.0, 5.656, 1.007], [0.0, 7.059, 3.021], [1.996, 8.475, 3.021], [1.982, 9.908, 1.022], [-0.0, 5.656, 5.034], [-0.0, 7.069, 7.048], [1.914, 8.555, 7.048], [1.982, 9.908, 5.019], [3.995, 0.004, 1.007], [3.995, 1.409, 3.021], [6.01, 2.804, 3.021], [6.009, 4.211, 1.023], [3.995, 0.004, 5.034], [3.995, 1.41, 7.048], [5.993, 2.827, 7.048], [6.009, 4.211, 5.018], [3.995, 5.575, 1.093], [3.995, 7.052, 3.021], [5.994, 8.475, 3.021], [6.009, 9.908, 1.022], [3.995, 5.575, 4.948], [3.995, 7.057, 7.048], [6.077, 8.555, 7.048], [6.009, 9.908, 5.019]]}}, "superlattice_before_relaxing": {"cell_A": [[7.99, 0.0, 0.0], [0.0, 11.3, 0.0], [0.0, 0.0, 31.716]], "symbols": ["Zn", "S", "Zn", "Se", "Zn", "S", "Zn", "Se", "Zn", "S", "Zn", "S", "Zn", "Se", "Cd", "Se", "Zn", "S", "Zn", "Se", "Zn", "Se", "Zn", "Se", "Zn", "Se", "Zn", "S", "Zn", "Se", "Zn", "Se", "Zn", "S", "Zn", "Se", "Zn", "S", "Zn", "Se", "Zn", "S", "Zn", "S", "Zn", "Se", "Cd", "Se", "Zn", "S", "Zn", "Se", "Zn", "Se", "Zn", "Se", "Zn", "Se", "Zn", "S", "Zn", "Se", "Zn", "Se", "Ge", "Ge", "Ge", "Ge", "Ge", "Ge", "Ge", "Ge", "Ge", "Ge", "Ge", "Ge", "Ge", "Ge", "Ge", "Ge", "Ge", "Ge", "Ge", "Ge", "Ge", "Ge", "Ge", "Ge", "Ge", "Ge", "Ge", "Ge", "Ge", "Sn", "Ge", "Ge", "Ge", "Ge", "Ge", "Ge", "Ge", "Ge", "Ge", "Ge", "Ge", "Ge", "Ge", "Ge", "Ge", "Ge", "Ge", "Ge", "Ge", "Ge", "Ge", "Ge", "Ge", "Ge", "Ge", "Ge", "Ge", "Ge", "Ge", "Ge", "Ge", "Sn", "Ge", "Ge"], "positions_A": [[7.971, 0.017, 1.0], [7.977, 1.415, 2.904], [1.992, 2.696, 2.915], [1.976, 4.213, 0.996], [7.965, 0.121, 4.861], [7.986, 1.384, 6.853], [1.921, 2.756, 6.837], [1.976, 4.208, 4.855], [7.973, 5.652, 1.062], [7.99, 7.106, 2.906], [1.92, 8.491, 2.86], [1.977, 10.041, 1.102], [7.972, 5.668, 4.785], [7.889, 7.009, 6.837], [2.006, 8.539, 6.887], [1.977, 10.028, 4.758], [4.014, 11.255, 1.058], [4.006, 1.418, 2.9], [5.994, 2.687, 2.914], [6.014, 4.187, 1.007], [4.019, 0.06, 4.796], [3.995, 1.394, 6.852], [6.065, 2.752, 6.839], [6.015, 4.179, 4.845], [4.011, 5.583, 1.002], [3.989, 7.115, 2.908], [6.063, 8.484, 2.862], [6.013, 9.941, 1.002], [4.014, 5.599, 4.846], [4.11, 7.008, 6.837], [6.003, 8.562, 6.901], [6.013, 9.93, 4.859], [7.971, 0.017, 8.803], [7.977, 1.415, 10.707], [1.992, 2.696, 10.718], [1.976, 4.213, 8.799], [7.965, 0.121, 12.664], [7.986, 1.384, 14.656], [1.921, 2.756, 14.64], [1.976, 4.208, 12.658], [7.973, 5.652, 8.864], [7.99, 7.106, 10.709], [1.92, 8.491, 10.663], [1.977, 10.041, 8.904], [7.972, 5.668, 12.588], [7.889, 7.009, 14.64], [2.006, 8.539, 14.689], [1.977, 10.028, 12.56], [4.014, 11.255, 8.86], [4.006, 1.418, 10.703], [5.994, 2.687, 10.716], [6.014, 4.187, 8.809], [4.019, 0.06, 12.599], [3.995, 1.394, 14.655], [6.065, 2.752, 14.641], [6.015, 4.179, 12.647], [4.011, 5.583, 8.804], [3.989, 7.115, 10.711], [6.063, 8.484, 10.665], [6.013, 9.941, 8.804], [4.014, 5.599, 12.648], [4.11, 7.008, 14.64], [6.003, 8.562, 14.704], [6.013, 9.93, 12.661], [0.0, 0.027, 16.629], [0.0, 1.409, 18.626], [1.981, 2.804, 18.626], [1.981, 4.211, 16.629], [0.0, 0.027, 20.624], [0.0, 1.411, 22.654], [1.998, 2.827, 22.654], [1.981, 4.211, 20.624], [0.0, 5.656, 16.613], [0.0, 7.059, 18.626], [1.996, 8.475, 18.626], [1.982, 9.908, 16.628], [0.0, 5.656, 20.639], [0.0, 7.069, 22.654], [1.914, 8.555, 22.654], [1.982, 9.908, 20.625], [3.995, 0.004, 16.612], [3.995, 1.409, 18.626], [6.01, 2.804, 18.626], [6.009, 4.211, 16.629], [3.995, 0.004, 20.64], [3.995, 1.41, 22.654], [5.993, 2.827, 22.654], [6.009, 4.211, 20.624], [3.995, 5.575, 16.699], [3.995, 7.052, 18.626], [5.994, 8.475, 18.626], [6.009, 9.908, 16.628], [3.995, 5.575, 20.554], [3.995, 7.057, 22.654], [6.077, 8.555, 22.654], [6.009, 9.908, 20.625], [0.0, 0.027, 24.684], [0.0, 1.409, 26.681], [1.981, 2.804, 26.681], [1.981, 4.211, 24.684], [0.0, 0.027, 28.679], [0.0, 1.411, 30.709], [1.998, 2.827, 30.709], [1.981, 4.211, 28.679], [0.0, 5.656, 24.668], [0.0, 7.059, 26.681], [1.996, 8.475, 26.681], [1.982, 9.908, 24.683], [0.0, 5.656, 28.695], [0.0, 7.069, 30.709], [1.914, 8.555, 30.709], [1.982, 9.908, 28.68], [3.995, 0.004, 24.668], [3.995, 1.409, 26.681], [6.01, 2.804, 26.681], [6.009, 4.211, 24.684], [3.995, 0.004, 28.695], [3.995, 1.41, 30.709], [5.993, 2.827, 30.709], [6.009, 4.211, 28.679], [3.995, 5.575, 24.754], [3.995, 7.052, 26.681], [5.994, 8.475, 26.681], [6.009, 9.908, 24.683], [3.995, 5.575, 28.609], [3.995, 7.057, 30.709], [6.077, 8.555, 30.709], [6.009, 9.908, 28.68]]}, "superlattice_after_relaxing": {"cell_A": [[7.99, 0.0, 0.0], [0.0, 11.3, 0.0], [0.0, 0.0, 31.716]], "symbols": ["Zn", "S", "Zn", "Se", "Zn", "S", "Zn", "Se", "Zn", "S", "Zn", "S", "Zn", "Se", "Cd", "Se", "Zn", "S", "Zn", "Se", "Zn", "Se", "Zn", "Se", "Zn", "Se", "Zn", "S", "Zn", "Se", "Zn", "Se", "Zn", "S", "Zn", "Se", "Zn", "S", "Zn", "Se", "Zn", "S", "Zn", "S", "Zn", "Se", "Cd", "Se", "Zn", "S", "Zn", "Se", "Zn", "Se", "Zn", "Se", "Zn", "Se", "Zn", "S", "Zn", "Se", "Zn", "Se", "Ge", "Ge", "Ge", "Ge", "Ge", "Ge", "Ge", "Ge", "Ge", "Ge", "Ge", "Ge", "Ge", "Ge", "Ge", "Ge", "Ge", "Ge", "Ge", "Ge", "Ge", "Ge", "Ge", "Ge", "Ge", "Ge", "Ge", "Ge", "Ge", "Sn", "Ge", "Ge", "Ge", "Ge", "Ge", "Ge", "Ge", "Ge", "Ge", "Ge", "Ge", "Ge", "Ge", "Ge", "Ge", "Ge", "Ge", "Ge", "Ge", "Ge", "Ge", "Ge", "Ge", "Ge", "Ge", "Ge", "Ge", "Ge", "Ge", "Ge", "Ge", "Sn", "Ge", "Ge"], "positions_A": [[7.988, -0.062, 0.957], [7.981, 1.226, 2.948], [1.981, 2.49, 2.923], [1.954, 4.082, 1.032], [7.965, -0.056, 4.892], [7.989, 1.217, 6.861], [1.921, 2.585, 6.817], [1.976, 4.037, 4.836], [7.992, 5.668, 0.954], [7.989, 6.945, 2.939], [1.922, 8.304, 2.806], [1.966, 9.824, 0.976], [7.971, 5.495, 4.788], [7.895, 6.837, 6.832], [2.012, 8.372, 6.816], [1.978, 9.866, 4.685], [3.99, 11.202, 0.932], [4.001, 1.24, 2.896], [6.004, 2.488, 2.887], [6.036, 4.092, 1.016], [4.021, -0.108, 4.791], [3.994, 1.225, 6.841], [6.066, 2.58, 6.812], [6.017, 4.001, 4.813], [3.994, 5.473, 1.063], [3.993, 6.953, 3.006], [6.064, 8.308, 2.86], [6.019, 9.826, 1.013], [4.017, 5.415, 4.9], [4.114, 6.838, 6.867], [6.009, 8.386, 6.875], [6.012, 9.766, 4.846], [7.975, -0.16, 8.796], [7.979, 1.235, 10.696], [1.99, 2.51, 10.683], [1.978, 4.041, 8.777], [7.97, -0.05, 12.662], [7.99, 1.312, 14.632], [1.916, 2.762, 14.718], [1.972, 4.029, 12.599], [7.976, 5.48, 8.857], [7.99, 6.947, 10.692], [1.922, 8.333, 10.621], [1.979, 9.862, 8.848], [7.973, 5.471, 12.538], [7.894, 6.872, 14.58], [2.011, 8.456, 14.719], [1.975, 9.863, 12.513], [4.012, 11.084, 8.844], [4.007, 1.24, 10.692], [5.998, 2.503, 10.686], [6.017, 4.012, 8.786], [4.017, -0.118, 12.596], [3.995, 1.342, 14.617], [6.073, 2.759, 14.739], [6.021, 3.998, 12.603], [4.014, 5.409, 8.82], [3.992, 6.955, 10.714], [6.064, 8.327, 10.626], [6.014, 9.774, 8.768], [4.013, 5.381, 12.598], [4.1, 6.857, 14.559], [5.993, 8.454, 14.688], [6.015, 9.773, 12.608], [-0.024, 0.088, 16.69], [-0.008, 1.612, 18.605], [1.987, 3.005, 18.649], [1.99, 4.282, 16.574], [0.003, 0.205, 20.605], [-0.002, 1.594, 22.638], [1.998, 3.007, 22.679], [1.979, 4.389, 20.653], [-0.012, 5.668, 16.751], [-0.001, 7.256, 18.634], [1.992, 8.674, 18.695], [2.0, 10.038, 16.681], [0.004, 5.844, 20.651], [0.001, 7.255, 22.668], [1.912, 8.737, 22.712], [1.978, 10.081, 20.691], [4.02, 0.08, 16.762], [4.005, 1.618, 18.67], [6.006, 3.011, 18.695], [6.002, 4.253, 16.615], [3.992, 0.173, 20.657], [3.994, 1.589, 22.662], [5.989, 3.009, 22.687], [6.011, 4.407, 20.677], [4.01, 5.661, 16.706], [3.996, 7.255, 18.574], [5.998, 8.675, 18.657], [5.989, 9.947, 16.566], [3.99, 5.757, 20.509], [3.992, 7.237, 22.625], [6.076, 8.737, 22.687], [6.011, 10.087, 20.66], [-0.002, 0.21, 24.673], [-0.002, 1.59, 26.67], [1.978, 2.991, 26.704], [1.979, 4.392, 24.703], [-0.002, 0.202, 28.659], [-0.003, 1.43, 30.768], [1.993, 2.836, 30.598], [1.984, 4.41, 28.702], [-0.002, 5.832, 24.671], [-0.001, 7.223, 26.686], [1.993, 8.639, 26.712], [1.98, 10.093, 24.729], [-0.003, 5.856, 28.719], [-0.0, 7.171, 30.795], [1.93, 8.631, 30.651], [1.985, 10.095, 28.692], [3.995, 0.187, 24.675], [3.994, 1.597, 26.676], [6.009, 2.99, 26.705], [6.008, 4.391, 24.709], [3.994, 0.19, 28.673], [3.994, 1.43, 30.773], [5.994, 2.836, 30.591], [6.004, 4.409, 28.698], [3.994, 5.754, 24.733], [3.993, 7.221, 26.669], [5.994, 8.638, 26.711], [6.007, 10.088, 24.717], [3.995, 5.789, 28.626], [3.992, 7.099, 30.848], [6.057, 8.631, 30.672], [6.003, 10.093, 28.7]]}, "run_times": ["r²SCAN+rVV10 relaxation of a strained layer in VASP, 2 runs (32 atoms): 2,296 to 2,946 s each on 16 vCPUs (AMD EPYC).", "r²SCAN and HSE06 levels of a strained layer in VASP, 2 runs (32 atoms): 2,334 to 4,243 s each on 16 vCPUs (AMD EPYC).", "r²SCAN levels of a strained layer, without and with spin–orbit coupling, in VASP, 2 runs (32 atoms): 741 to 1,280 s each on 16 vCPUs (AMD EPYC).", "r²SCAN relaxation of the superlattice in VASP (128 atoms): 5,206 s on 60 vCPUs (Intel Xeon)."]}